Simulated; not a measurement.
{"formula": "AlN", "space_group": "F-43m", "property": "the optical frequencies, with the atoms that move in each", "method": {"name": "lattice dynamics at Γ, starting from the crystal as relaxed in r²SCAN", "program": "our DFT code", "run_in": "r²SCAN", "as_run": ["Our DFT code calculated the vibrations at Γ by perturbation theory in r²SCAN, for the relaxed crystal."], "in_general": "The harmonic frequencies at the zone centre of the primitive cell are calculated in the ground state's own method and magnetic order, for a metal or an insulator. They leave out the longitudinal shift, anharmonicity and the rest of the zone, so they can't show that a crystal is stable. Against 15 or more crystals' measurements, r²SCAN's and HSE06's highest frequency was typically 2 or 3% off, more if soft. Our DFT code gives the force constants, or VASP the forces on displaced atoms, from which our own scripts take them. The scripts impose the crystal's symmetry and the acoustic sum rule, and find the modes."}, "notes": ["Our DFT code calculated the vibrations at Γ by perturbation theory in r²SCAN, for the relaxed crystal."], "values": {"lowest_optical_vibration_at_Γ_in_cm⁻¹": 664, "highest_vibration_at_Γ_without_the_longitudinal_shift_in_cm⁻¹": 664}, "structure": {"cell": {"a": 4.37}, "sites": [["Al", "4a", 0, 0, 0], ["N", "4c", 0.25, 0.25, 0.25]], "relaxed_in": "r²SCAN", "starting_structure": "a calculated one from the Materials Cloud three-dimensional crystals database, as copied in the data set Massive Atomic Diversity"}, "notes_on_the_results": {"notes": ["Optical vibrations at Γ in cm⁻¹: 664 (×3). Its kinetic energy is 66% N and 34% Al. In a polar crystal these are the transverse frequencies.", "Each element's frequency in cm⁻¹, if one of its atoms moved in every primitive cell, all in step, with the other atoms held, as a root mean square over sites and directions: Al 388 and N 538. That leaves out the forces between an atom and its own copies, the nearest 3.1 Å away, so an atom that moved alone could be far faster. The root mean square of all the frequencies at Γ, with the three acoustic ones as zero, is 469 cm⁻¹."]}, "run_times": {"this_calculation": ["Our DFT code, r²SCAN DFPT Γ-point phonons with their ground state (2 atoms, 432 k-points): 3 s on 4 vCPUs (Intel Xeon)."]}}